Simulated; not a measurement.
{"formula": "BiUS4", "space_group": "P2/m", "property": "altermagnetism and spin splitting", "method": {"name": "r²SCAN+rVV10", "program": "dft", "known_error": "Its classing of a given order agreed with a second analysis for all 137 antiferromagnets in our tests, so it is as sure as the calculated order and structure."}, "notes": ["In the calculated order, spins are opposed in all of the U–U pairs at 4.03 Å and in none at 5.80 Å. The real crystal's pattern can be another.", "The values leave out spin–orbit coupling.", "The remaining notes are on the crystal's structure and ground state.", "A partly filled 5f shell has several states in r²SCAN, and a calculation can end in one that is up to 0.1 eV per atom above the lowest, with another gap and another ranking of the magnetic orders.", "The moments on uranium are the spins alone, without the orbital moment, which opposes the spin and is usually as large or larger. The real moments on uranium, and their order, may be quite different, or they may vanish.", "r²SCAN puts the filled 5f levels of uranium too high and the empty ones too low, so the real gap may be much wider than r²SCAN's.", "The ground state's two gaps alone don't show whether spin–orbit coupling has inverted the bands.", "With spin–orbit coupling a gap in r²SCAN+rVV10 is usually too narrow, unless the bands are inverted, so it needn't be nearer the real one than the gap without.", "r²SCAN+rVV10 can choose the wrong magnetic order, or give one to a crystal that really has none."], "values": {"is_altermagnet": false, "largest_spin_moment_within_a_sphere_μB": 1.2}, "structure": {"cell": {"a": 5.805, "b": 4.027, "c": 6.912, "beta": 90.41}, "sites": [["Bi", "1a", 0, 0, 0], ["U", "1f", 0, 0.5, 0.5], ["S", "2m", 0.2416, 0, 0.3535], ["S", "2n", 0.2495, 0.5, 0.8109]], "relaxed_in": "r²SCAN+rVV10", "starting_structure": "a calculated one from the Open Quantum Materials Database"}, "ground_state": {"method": "r²SCAN+rVV10", "program": "dft", "energy_above_hull_meV_per_atom": 58, "magnetic_order": "antiferromagnetic"}, "notes_on_the_results": {"notes": ["It isn't an altermagnet, since a translation takes one spin's atoms to the other's, which makes the two spins' bands the same at every k-point. None of the orders that were searched is one."]}}